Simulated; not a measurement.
{"formula": "Ge2SeS3", "space_group": "Cm", "property": "infrared spectrum", "method": {"name": "r²SCAN+rVV10, from the harmonic vibrations at Γ and the Born charges, with the response to a field in r²SCAN", "program": "dft", "known_error": "In our tests of r²SCAN on 200 measured infrared and Raman lines of 41 crystals, half of the frequencies were within 1.6% and nine in ten within 7%, soft ones worst, but no intensity was compared with a measurement."}, "notes": ["By symmetry, the optical modes are 9A′ + 6A″, seen in both Raman and infrared spectra.", "Only a few kinds of bond are examined in naming a mode's motion, so it may also stretch others.", "The lines are at their harmonic, transverse frequencies. Stability away from Γ wasn't calculated. Intensities are areas, averaged over directions and for a mole of the formula as it's written. A relative one has the largest as 100. Brackets give the direction of the field that is absorbed. Only the main shares of the kinetic energy are given.", "The remaining notes are on the crystal's structure and ground state.", "The gap in r²SCAN+rVV10 is typically 20 to 30% too narrow, by our tests."], "caution": "Some of these results are doubtful; see the notes after them.", "structure": {"cell": {"a": 10.684, "b": 5.924, "c": 6.087, "beta": 123.72}, "sites": [["Ge", "4b", 0, 0.2481, 0], ["Se", "2a", 0.367, 0, 0.6424], ["S", "2a", 0.1325, 0, 0.9321], ["S", "2a", 0.6237, 0, 0.3258], ["S", "2a", 0.8732, 0, 0.0813]], "relaxed_in": "r²SCAN+rVV10", "starting_structure": "a calculated one from the Open Quantum Materials Database"}, "values": {"infrared_active_lines": 15, "strongest_line_cm-1": 324, "its_intensity_km_per_mol": 962, "total_intensity_km_per_mol": 1410, "highest_polar_longitudinal_frequency_cm-1": 441, "lines": [{"frequency_cm-1": 67, "symmetry": "A′ (⊥ b)", "relative_intensity": 0, "raman_active": true, "kinetic_energy": "S 48%, Se 48%"}, {"frequency_cm-1": 98, "symmetry": "A″ (∥ b)", "relative_intensity": 0, "raman_active": true, "kinetic_energy": "Ge 61%, Se 24%, S 15%"}, {"frequency_cm-1": 109, "symmetry": "A″ (∥ b)", "relative_intensity": 0, "raman_active": true, "kinetic_energy": "Ge 75%, S 23%"}, {"frequency_cm-1": 111, "symmetry": "A′ (⊥ b)", "relative_intensity": 0, "raman_active": true, "kinetic_energy": "S 71%, Se 23%"}, {"frequency_cm-1": 142, "symmetry": "A′ (⊥ b)", "relative_intensity": 1, "raman_active": true, "kinetic_energy": "S 85%"}, {"frequency_cm-1": 153, "symmetry": "A′ (⊥ b)", "relative_intensity": 2, "raman_active": true, "kinetic_energy": "S 80%"}, {"frequency_cm-1": 232, "symmetry": "A′ (⊥ b)", "relative_intensity": 0, "raman_active": true, "kinetic_energy": "Ge 49%, Se 28%, S 22%"}, {"frequency_cm-1": 232, "symmetry": "A″ (∥ b)", "relative_intensity": 11, "raman_active": true, "kinetic_energy": "Se 50%, Ge 44%", "motion": "stretches Ge–Se"}, {"frequency_cm-1": 305, "symmetry": "A′ (⊥ b)", "relative_intensity": 3, "raman_active": true, "kinetic_energy": "Ge 48%, Se 33%, S 20%", "motion": "stretches Ge–Se"}, {"frequency_cm-1": 324, "symmetry": "A″ (∥ b)", "relative_intensity": 100, "raman_active": true, "kinetic_energy": "S 62%, Ge 38%", "motion": "stretches Ge–S"}, {"frequency_cm-1": 329, "symmetry": "A″ (∥ b)", "relative_intensity": 0, "raman_active": true, "kinetic_energy": "S 86%", "motion": "stretches Ge–S"}, {"frequency_cm-1": 336, "symmetry": "A″ (∥ b)", "relative_intensity": 3, "raman_active": true, "kinetic_energy": "S 77%, Ge 23%", "motion": "stretches Ge–S"}, {"frequency_cm-1": 399, "symmetry": "A′ (⊥ b)", "relative_intensity": 10, "raman_active": true, "kinetic_energy": "S 80%, Ge 19%", "motion": "stretches Ge–S"}, {"frequency_cm-1": 419, "symmetry": "A′ (⊥ b)", "relative_intensity": 14, "raman_active": true, "kinetic_energy": "S 67%, Ge 33%", "motion": "stretches Ge–S"}, {"frequency_cm-1": 439, "symmetry": "A′ (⊥ b)", "relative_intensity": 2, "raman_active": true, "kinetic_energy": "S 68%, Ge 32%", "motion": "stretches Ge–S"}]}, "ground_state": {"method": "r²SCAN+rVV10", "program": "dft", "energy_above_hull_meV_per_atom": 42, "magnetic_order": "none"}, "notes_on_the_results": {"notes": ["The Born charges, as means over directions and each element's atoms, are 2.58 for Ge, −1.04 for Se and −1.37 for S. A line's dipole needn't follow from the mean Born charges, since their principal values run from 1.54 to 4.50 for Ge, from −1.88 to −0.37 for Se and from −2.41 to −0.51 for S.", "The stiffness against its softest strain is too small, or too uncertain, to tell whether the structure is mechanically stable."]}, "run_times": {"this_property": ["r²SCAN+rVV10 finite-difference Γ-point phonons with their ground state (6 atoms, 120 k-points): 56 s on 16 vCPUs (AMD EPYC).", "r²SCAN DFPT permittivity and Born charges with their ground state (6 atoms, 120 k-points, further k-points of its own for the field's response): 11 s on 16 vCPUs (AMD EPYC).", "Together these used 18 vCPU-minutes."]}}